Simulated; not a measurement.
{"formula": "Hf2W2C3", "space_group": "C2/m", "property": "orbital make-up of the electronic states", "method": {"name": "r²SCAN, with Löwdin's projections of the states", "program": "our DFT code", "known_error": "In our tests on 61 crystals, our DFT code and VASP agreed within 0.05 eV on a centre and 1 point on a share nine times in ten, but another choice of orbitals often changes a share by 10 to 60% of itself, and typically moves a centre by 0.1 eV, or by 0.3 for an early metal's d and 0.7 for a metal's p."}, "notes": ["Our DFT code projects the states on free atoms' orbitals, made orthogonal by Löwdin's method, and our own script averages over energy, so counts and shares are approximate.", "A shell's centre is the mean energy of the middle 80% of its filled states, over all its element's atoms, and its marks are the means around their 10% and 90% points. Its count includes its share of the bonds, so a formally empty shell has one too.", "Energies are from the Fermi level, and states are counted down to −17 eV. A shell may have gaps between its marks, so its centre is a mean and needn't be a level. Weight in a distant band can pull a mark far out, and the centre too.", "Densities of states are of both spins, and are converged to about 5%, except beside narrow peaks and in dips. Those at the Fermi level are averaged over about 0.1 eV, so beside a steep edge they take in its tail.", "The rest of the states lies in shells that aren't named, such as most elements' outer s, or in no orbital, as between the atoms. Most metals' empty p shells aren't projected on, so their neighbours' counts and shares take in part of that weight.", "These states are calculated without spin–orbit coupling, which would split Hf 5d and W 5d."], "values": {"filled_shells": {"Hf 5d": {"electrons_per_atom": 2.9, "centre_eV": null, "lower_mark_eV": null, "upper_mark_eV": -1.0}, "W 5d": {"electrons_per_atom": 4.8, "centre_eV": -3.79, "lower_mark_eV": null, "upper_mark_eV": -0.7}, "C 2p": {"electrons_per_atom": 3.3, "centre_eV": -4.72, "lower_mark_eV": -6.8, "upper_mark_eV": -2.5}}, "states_at_the_fermi_level_per_eV_per_atom": 0.37, "mean_states_per_eV_per_atom_in_ranges_from_the_fermi_level": {"−1.5 to 0 eV": 0.3, "−0.3 to 0 eV": 0.41, "0 to 0.3 eV": 0.39, "0 to 1.5 eV": 0.32}, "shares_at_the_fermi_level_percent": {"W 5d": 57, "Hf 5d": 23, "C 2p": 15, "the rest": 5}, "states_at_the_fermi_level_per_eV_per_atom_of_its_element": {"Hf 5d": 0.3, "W 5d": 0.72, "C 2p": 0.13}}, "structure": {"cell": {"a": 10.859, "b": 3.165, "c": 5.449, "beta": 107.43}, "sites": [["Hf", "4i", 0.3843, 0, 0.1554], ["W", "4i", 0.1454, 0, 0.3457], ["C", "2a", 0, 0, 0], ["C", "4i", 0.2478, 0, 0.7523]], "relaxed_in": "r²SCAN", "starting_structure": "a calculated one from the Alexandria database"}, "ground_state": {"method": "r²SCAN", "program": "our DFT code", "energy_above_hull_meV_per_atom": 87, "magnetic_order": "none"}, "notes_on_the_results": {"notes": ["Part of Hf 5d lies far down, among the s bands, which pull its lower mark down to −10.3 eV, and can pull its centre too, which comes out at −4.03 eV, so neither is given as a value.", "Part of W 5d lies far down, among the s bands, which pull its lower mark down to −8.8 eV, so that isn't given as a value.", "Within 1.5 eV of the Fermi level the density of states, per eV and atom and averaged over about 0.1 eV, is highest (0.42) at −0.20 eV. Within 1.5 eV of the Fermi level it is lowest (0.17) at −1.20 eV."]}, "run_times": {"this_property": ["Our DFT code, r²SCAN single point with density of states (7 atoms, 1,008 k-points, 6,292-point k-mesh for the density of states): 45 s on 16 vCPUs (AMD EPYC)."]}}